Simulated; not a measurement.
{"formula": "Zr4VGa3", "space_group": "I4/mcm", "property": "electric field gradients and quadrupole couplings", "method": {"name": "r²SCAN", "program": "dft", "known_error": "In our tests on 74 crystals, none a known magnet or with a U, 83 quadrupole couplings lay typically 10% from the measured ones, but small ones can be far off, and in four salts with nearly degenerate d orbitals Fe's Mössbauer splittings were mostly 1.6 to 3 times too large."}, "notes": ["The gradients are for atoms at rest. Vzz is the tensor's principal value of largest size. A coupling is the size of eQVzz/h, for the isotope's tabulated quadrupole moment Q (Stone, IAEA, INDC(NDS)-0833, 2021). A site's number counts its element's sites in the structure's order.", "The remaining notes are on the crystal's structure and ground state.", "r²SCAN can give a metal moments that are too large, or that the real one lacks, and can choose the wrong order."], "caution": "Some of these results are doubtful; see the notes after them.", "structure": {"cell": {"a": 10.672, "c": 5.318}, "sites": [["Zr", "16k", 0.0825, 0.2213, 0], ["V", "4b", 0, 0.5, 0.25], ["Ga", "4a", 0, 0, 0.25], ["Ga", "8h", 0.1535, 0.6535, 0]], "relaxed_in": "r²SCAN", "starting_structure": "a guess, made by putting other elements into another crystal's structure, and relaxing or resizing it with learned potentials"}, "values": {"sites": {"Zr": {"Vzz_1e21_V_per_m2": -3.19, "asymmetry": 0.95, "isotope": "91Zr", "quadrupole_coupling_size_MHz": 13.6, "highest_NQR_line_MHz": 3.62}, "V": {"Vzz_1e21_V_per_m2": -4.25, "asymmetry": 0.09, "isotope": "51V", "quadrupole_coupling_size_MHz": 5.35, "highest_NQR_line_MHz": 1.15}, "Ga1": {"Vzz_1e21_V_per_m2": 6.91, "asymmetry": 0.0, "Vzz_axis": "along c (towards a neighbouring Ga)", "isotope": "69Ga", "quadrupole_coupling_size_MHz": 28.6, "highest_NQR_line_MHz": 14.3}, "Ga2": {"Vzz_1e21_V_per_m2": 2.64, "asymmetry": 0.65, "Vzz_axis": "along c", "isotope": "69Ga", "quadrupole_coupling_size_MHz": 10.9, "highest_NQR_line_MHz": 5.83}}}, "ground_state": {"method": "r²SCAN", "program": "dft", "energy_above_hull_meV_per_atom": 23, "magnetic_order": "ferrimagnetic"}, "notes_on_the_results": {"notes": ["By Löwdin's projections, Ga1's p orbital along the axis of Vzz holds 0.72 electrons, and the two across it 0.94 each on average; Ga2's p orbital along the axis of Vzz holds 0.91 electrons, and the two across it 0.93 each on average. These counts move charge from anions to cations, so they compare only between sites with like neighbours, and to about 0.03 electron. In our tests such counts followed large changes of a gradient, but not always those of about 10%.", "At Zr and V, a coarser mesh of k-points may change the gradient by up to a quarter, or by 0.04 × 10²¹ V/m² where it is small.", "The gradients are those of the magnetic state, whose order, uneven filling of the orbitals or slight distortion can give a site a gradient or an asymmetry that the structure's symmetry forbids. Where it makes a site's atoms differ, the largest is given. Vzz runs from +2.51 to +2.64 at Ga2, from −3.19 to −2.71 at Zr and from −4.25 to −1.87 at V. An NQR line leaves out the hyperfine field of that order, which would split it.", "Where the asymmetry is near 1, Vzz's sign and axis say little.", "The remaining notes are on the crystal's structure and ground state.", "In its magnetic order, a distortion shifts atoms by up to 0.03 Å, which is averaged out in the structure that is given."]}, "run_times": {"this_property": ["r²SCAN single point with electric field gradients, 2 runs (32 atoms, spin-polarised): 1.7 min (80 k-points) and 4.8 min (180 k-points) on 16 vCPUs (AMD EPYC).", "r²SCAN single point (32 atoms, 160 k-points, spin-polarised): 3.2 min on 16 vCPUs (AMD EPYC).", "Together these used 2.6 vCPU-hours."]}}